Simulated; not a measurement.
{"title": "AsH₃(g) + H* → AsH₂* + H₂(g), at a surface Ge atom on H-covered Ge(110)", "sort": "exchange with a surface group", "process": "epitaxy on Ge from the vapour, or its doping, pretreatment or contamination", "equation": "AsH₃(g) + H* → AsH₂* + H₂(g)", "surface": "H-covered Ge(110): unreconstructed. Each dangling bond bears H. The site is a surface Ge atom. In the equation, * marks a group on the surface.", "molecules": ["arsine"], "series": [{"series": "exchange with a surface group, as the reaction changes (crystal: Ge; face: (110); cover of the other sites: H; at a surface Ge atom)", "what_changes": "the reaction", "here": "AsH₃(g) + H* → AsH₂* + H₂(g)"}, {"series": "exchange with a surface group, as the crystal changes (reaction: AsH₃(g) + H* → AsH₂* + H₂(g); face: (110); cover of the other sites: H)", "what_changes": "the crystal", "here": "Ge, at a surface Ge atom"}, {"series": "exchange with a surface group, as the face changes (reaction: AsH₃(g) + H* → AsH₂* + H₂(g); crystal: Ge; cover of the other sites: H; at a surface Ge atom)", "what_changes": "the face", "here": "(110)"}], "method": {"slab": "The slab has 5 atomic layers, and was built at the bulk's r²SCAN+rVV10 lattice constants. Its lowest layer is held, as is the underside's ending of H. The top's reconstruction and cover were chosen, and weren't tested against others. For this record DFT relaxed all but the 24 held atoms of the slab's 84 (Ge₆₀H₂₄), in a periodic cell of 12.00 by 11.31 Å at 90° (1.36 nm²) that is 27.5 Å high.", "dft": "Plane-wave PAW DFT in our DFT code, with a cutoff of 510 eV (around which the plane waves fade out), a 2×2 mesh of k-points shifted from Γ by 0.5 and 0.5 of a step, Gaussian smearing of 0.02 eV and a dipole correction. Each gas is one molecule in a box, at the same cutoff. Structures were converged on r²SCAN+rVV10's own forces, to 0.03 eV/Å unless a doubt says otherwise, by our optimiser, in which a learned potential only chooses the next point. Each energy is then a single point with a search for lower electronic states, magnetic ones included. The values in HSE06-D3(BJ), rev-vdW-DF2, RPBE and ωB97M-V are such single points on r²SCAN+rVV10's structures, and not those methods' own minima or saddles. RPBE has no dispersion term, so can put a state that dispersion binds, as it does a large adsorbed molecule, far too high.", "search": "Paths were searched with the potential PET-MAD (PET-MAD-S 1.6, learned from r²SCAN without spin), with D3(BJ) added. From 1 choice of reacting atoms it relaxed 112 poses with the bonds half made, tried to climb from 16 of them to saddles, and drove the bonds from 10 other starts, and found 13 paths, repeats included. 3 of the lowest paths were then tried in DFT. The record gives one that runs downhill from the gas if there is one, and otherwise the lowest, preferring those without side reactions. Each saddle has a negative curvature in DFT, and was followed down on both sides. A lower path, or another reaction altogether, may exist. Any barrier between the gas and the path's start wasn't searched for in DFT.", "clusters": "A value “on a cluster” is the slab's in ωB97M-V, plus the named method's less ωB97M-V's on H13AsGe4, which is cut from each structure around the reacting atoms, with H on its 7 cut bonds. A gas is its own cluster. Those runs are our DFT code's, all-electron and scalar-relativistic, with the functionals in x2c-TZVPPall with added diffuse functions, and with no counterpoise correction. CCSD(T) is on restricted Hartree–Fock orbitals, with a frozen core and frozen natural orbitals, in x2c-TZVPPall, and MP2 adds the step to x2c-QZVPPall with diffuse functions, without extrapolating. Whatever the cluster leaves out, such as most of a molecule's binding by dispersion, stays the hybrid's. As a test of the cut, the change from r²SCAN+rVV10 to ωB97M-V in the barrier differs by 0.05 eV between cluster and slab, or 2% of that value.", "zero_point_terms": "They are harmonic, from the vibrations of 11 atoms at and around the reacting bonds, with all the others held. Each is for r²SCAN+rVV10's own states, and needn't suit a method whose value is between others.", "warnings": "The optimiser's points go through the program's interface for dynamics, which can warn of a trajectory's energy whenever the search jumps to an unrelated structure. A real change of electronic state at a given structure shows against its single point, and is then listed as a doubt."}, "known_errors": ["This sort of step hasn't been checked against measurements. Where 17 of our saddles' energies from the gas were set against experiments, mostly for small molecules on silicon and metals, r²SCAN+rVV10 was off by 0.38 eV on average (70% of their mean size), and too low in 16. On the same structures the error was 0.30 eV (55%) in rev-vdW-DF2, 0.28 eV (51%) in RPBE.", "In 94 random steps of this kind, a second search with two to four times the tries found a path more than 0.1 eV lower, or one with no barrier, in 6, where barriers averaged 1.0 eV. Six slower ones hadn't ended, and neither search can find a mechanism that wasn't among its routes.", "On our structures, mostly of non-metals, VASP's single points repeated 133 of r²SCAN+rVV10's barriers to 0.008 eV on average (1% of their mean size), and 159 reaction energies to 0.012 eV (1%). A finer k-mesh moved such values by under 0.01 eV on average (under 1%), and by 0.17 eV at most.", "Energies are electronic ones, extrapolated to no smearing, with no zero-point, thermal or entropy terms and no spin–orbit coupling. They hold for this slab and coverage, and the slab's size wasn't varied for this case."], "reacting_bonds": {"site_and_mechanism": "the two bonds swap partners", "bonds_to_form": ["As85–Ge8", "H86–H83"], "bonds_to_break": ["As85–H86", "Ge8–H83"]}, "outcome": "One saddle was found on the path.", "values": [{"quantity": "barrier", "definition": "The energy of the saddle less that of the path's start.", "eV": {"r²SCAN+rVV10": 1.88, "CCSD(T) on a cluster": 2.26, "HSE06-D3(BJ)": 1.92, "rev-vdW-DF2": 1.67, "RPBE": 1.87, "ωB97M-V": 2.33}, "agreement": "The slab's 4 methods with dispersion span 0.66 eV, or 35% of r²SCAN+rVV10's value.", "zero_point_term_to_add_eV": {"r²SCAN+rVV10": -0.06}}, {"quantity": "saddle's energy from the gas", "definition": "The energy of the saddle less that of the reactants apart. It's negative where the saddle lies below the gas's level.", "eV": {"r²SCAN+rVV10": 1.73, "CCSD(T) on a cluster": 2.07, "HSE06-D3(BJ)": 1.7, "rev-vdW-DF2": 1.53, "RPBE": 1.95, "ωB97M-V": 2.15}, "agreement": "The slab's 4 methods with dispersion agree on the sign, and span 0.62 eV, or 36% of r²SCAN+rVV10's value. RPBE, without dispersion, has the same sign as r²SCAN+rVV10.", "zero_point_term_to_add_eV": {"r²SCAN+rVV10": -0.03}}, {"quantity": "reverse barrier", "definition": "The energy of the saddle less that of the path's end.", "eV": {"r²SCAN+rVV10": 2.25, "CCSD(T) on a cluster": 2.61, "HSE06-D3(BJ)": 2.36, "rev-vdW-DF2": 2.09, "RPBE": 2.11, "ωB97M-V": 2.64}, "agreement": "The slab's 4 methods with dispersion span 0.55 eV, or 24% of r²SCAN+rVV10's value.", "zero_point_term_to_add_eV": {"r²SCAN+rVV10": 0.02}}, {"quantity": "largest rise", "definition": "Each method's own largest rise from one state to a later one, between the reactants and the products, among the states that it calculated. In r²SCAN+rVV10 it's from the path's start to the saddle.", "eV": {"r²SCAN+rVV10": 1.88, "CCSD(T) on a cluster": 2.26, "HSE06-D3(BJ)": 1.92, "rev-vdW-DF2": 1.67, "RPBE": 1.95, "ωB97M-V": 2.33}, "agreement": "The slab's 4 methods with dispersion span 0.66 eV, or 35% of r²SCAN+rVV10's value.", "zero_point_term_to_add_eV": {"r²SCAN+rVV10": -0.06}}, {"quantity": "adsorption energy", "definition": "The energy of the path's start less that of the reactants apart. It's negative where the gas binds, before it reacts. Only places near the reacting sites were searched.", "eV": {"r²SCAN+rVV10": -0.15, "CCSD(T) on a cluster": -0.18, "HSE06-D3(BJ)": -0.22, "rev-vdW-DF2": -0.14, "RPBE": 0.07, "ωB97M-V": -0.18}, "agreement": "The slab's 4 methods with dispersion agree on the sign, and span 0.08 eV, or 53% of r²SCAN+rVV10's value. RPBE, without dispersion, has the opposite sign to r²SCAN+rVV10.", "zero_point_term_to_add_eV": {"r²SCAN+rVV10": 0.03}}, {"quantity": "reaction energy", "definition": "The energy of the products apart less that of the reactants apart. It's negative where the step releases energy. The surface after was relaxed from this path's end, and may not be in its lowest form.", "eV": {"r²SCAN+rVV10": -0.49, "CCSD(T) on a cluster": -0.49, "HSE06-D3(BJ)": -0.6, "rev-vdW-DF2": -0.52, "RPBE": -0.19, "ωB97M-V": -0.44}, "agreement": "The slab's 4 methods with dispersion agree on the sign, and span 0.16 eV, or 33% of r²SCAN+rVV10's value. RPBE, without dispersion, has the same sign as r²SCAN+rVV10.", "zero_point_term_to_add_eV": {"r²SCAN+rVV10": -0.09}}, {"quantity": "reaction energy before anything leaves", "definition": "The energy of the path's end less that of the reactants apart.", "eV": {"r²SCAN+rVV10": -0.52, "CCSD(T) on a cluster": -0.54, "HSE06-D3(BJ)": -0.66, "rev-vdW-DF2": -0.56, "RPBE": -0.17, "ωB97M-V": -0.49}, "agreement": "The slab's 4 methods with dispersion agree on the sign, and span 0.17 eV, or 33% of r²SCAN+rVV10's value. RPBE, without dispersion, has the same sign as r²SCAN+rVV10.", "zero_point_term_to_add_eV": {"r²SCAN+rVV10": -0.04}}, {"quantity": "desorption energy of what leaves", "definition": "The energy of the products apart less that of the path's end. It includes the surface's relaxation afterwards, and no barrier to it was searched for.", "eV": {"r²SCAN+rVV10": 0.04, "CCSD(T) on a cluster": 0.05, "HSE06-D3(BJ)": 0.06, "rev-vdW-DF2": 0.04, "RPBE": -0.02, "ωB97M-V": 0.05}, "agreement": "The slab's 4 methods with dispersion agree on the sign, and span 0.02 eV.", "zero_point_term_to_add_eV": {"r²SCAN+rVV10": -0.04}}], "rate_constants": {"about": "log₁₀ of rates in s⁻¹ over one saddle at one site, by harmonic transition-state theory. Each takes its method's energies, and r²SCAN+rVV10's quantum vibrations of the atoms that the zero-point terms cover, with those under 50 cm⁻¹ raised to that. The spread is that of the methods with dispersion. It isn't the whole error, since tunnelling, other paths, anharmonic motion and the other atoms' entropy are left out. None is given where a barrier is too low for the theory, or from a molecule that the method binds by under 3kT. They haven't been checked against measurements, and aren't rates of growth or etching.", "tables": [{"of": "From the gas over the saddle. It's for a free site and an ideal gas at 1 Torr, and holds while adsorbed molecules mostly desorb again. None is given where they would mostly fill the site.", "rates": [{"celsius": 300, "log10_per_second": {"r²SCAN+rVV10": -12.4, "CCSD(T) on a cluster": -15.4, "HSE06-D3(BJ)": -12.1, "rev-vdW-DF2": -10.6, "RPBE": -14.3, "ωB97M-V": -16.1}, "spread_in_decades": 5.5}, {"celsius": 400, "log10_per_second": {"r²SCAN+rVV10": -10.1, "CCSD(T) on a cluster": -12.6, "HSE06-D3(BJ)": -9.8, "rev-vdW-DF2": -8.6, "RPBE": -11.7, "ωB97M-V": -13.2}, "spread_in_decades": 4.6}, {"celsius": 500, "log10_per_second": {"r²SCAN+rVV10": -8.3, "CCSD(T) on a cluster": -10.6, "HSE06-D3(BJ)": -8.1, "rev-vdW-DF2": -7.0, "RPBE": -9.7, "ωB97M-V": -11.1}, "spread_in_decades": 4.1}]}, {"of": "From the path's start over the saddle. The molecule can desorb instead, so this doesn't rank gases by how readily they react.", "rates": [{"celsius": 300, "log10_per_second": {"r²SCAN+rVV10": null, "CCSD(T) on a cluster": -7.4, "HSE06-D3(BJ)": -4.4, "rev-vdW-DF2": null, "RPBE": null, "ωB97M-V": -8.0}}, {"celsius": 400, "log10_per_second": {"r²SCAN+rVV10": null, "CCSD(T) on a cluster": null, "HSE06-D3(BJ)": -2.0, "rev-vdW-DF2": null, "RPBE": null, "ωB97M-V": null}}]}]}, "states": {"about": "All of these are r²SCAN+rVV10's, unless a key names another method. An atom's number is its place in the cell, and a bonded neighbour is any atom within about 1.3 times the sum of the covalent radii, which at a saddle can be a mere contact. Energies count from the surface before the step, with any arriving gas far away. An imaginary wavenumber is from DFT's curvature along a direction that the optimiser's model gave, so its size is a lower limit. Stiff vibrations are the harmonic ones above 1300 cm⁻¹, of the atoms around the reacting bonds alone. Bader's charges are left out where their basins were doubtful, and on a slab with covalent bonds between like atoms, where their signs can mislead. Löwdin's are on another scale, and are too positive by the electrons that their orbitals miss, as their mean shows. A slab's gap and edges are those of the whole thin slab at its k-points, surface states and underside included, so they aren't the material's own. Those points omit Γ, so they can overstate even the slab's gap, and serve only to compare states. Where a molecule has no bound empty level, its LUMO is a state of its box. The dipole is the whole cell's, and is positive where its positive end is on top.", "in_order": [{"state": "the surface before the step", "is": "a minimum", "lengths_Å": {"Ge8–H83": 1.54}, "stiff_vibrations_per_cm": [2039, 2039, 2045], "bonded_neighbours_Å": {"Ge8": "H83 1.54, Ge5 2.43, Ge4 2.43, Ge20 2.44", "H83": "Ge8 1.54"}, "loewdin_charges_e": {"Ge8": 0.09, "H83": -0.02, "mean of all atoms": 0.03}, "gap_eV": {"r²SCAN+rVV10": 2.12, "HSE06-D3(BJ)": 2.48}, "band_edges_from_the_vacuum_eV": {"r²SCAN+rVV10": {"highest_filled": -4.96, "lowest_empty": -2.84}, "HSE06-D3(BJ)": {"highest_filled": -5.13, "lowest_empty": -2.65}}, "dipole_e_Å": 0.01}, {"state": "the arriving gas", "is": "a molecule of AsH₃", "lengths_Å": {"As85–H86": 1.52}, "stiff_vibrations_per_cm": [2189, 2204, 2204], "bonded_neighbours_Å": {"As85": "H88 1.52, H87 1.52, H86 1.52", "H86": "As85 1.52"}, "loewdin_charges_e": {"As85": 0.09, "H86": 0.03, "mean of all atoms": 0.04}, "homo_lumo_gap_eV": {"r²SCAN+rVV10": 6.79, "HSE06-D3(BJ)": 6.85}}, {"state": "the path's start", "is": "a minimum", "energy_eV": -0.15, "lengths_Å": {"As85–Ge8": 4.82, "H86–H83": 2.82, "As85–H86": 1.52, "Ge8–H83": 1.54}, "stiff_vibrations_per_cm": [2034, 2038, 2043, 2180, 2194, 2194], "bonded_neighbours_Å": {"Ge8": "H83 1.54, Ge4 2.43, Ge5 2.43, Ge20 2.44", "H83": "Ge8 1.54", "As85": "H86 1.52, H87 1.52, H88 1.52", "H86": "As85 1.52"}, "loewdin_charges_e": {"Ge8": 0.09, "H83": -0.03, "As85": 0.09, "H86": 0.01, "mean of all atoms": 0.03}, "gap_eV": {"r²SCAN+rVV10": 2.12, "HSE06-D3(BJ)": 2.48}, "dipole_e_Å": 0.0}, {"state": "the saddle", "is": "a saddle", "energy_eV": 1.73, "lengths_Å": {"As85–Ge8": 3.0, "H86–H83": 0.9, "As85–H86": 1.87, "Ge8–H83": 1.92}, "angles_deg": {"H86–As85–Ge8": 61, "H83–Ge8–As85": 51, "As85–H86–H83": 110, "Ge8–H83–H86": 137}, "imaginary_wavenumber_per_cm": 765, "stiff_vibrations_per_cm": [2012, 2039, 2047, 2090, 2189], "bonded_neighbours_Å": {"Ge8": "H83 1.92, Ge4 2.43, Ge5 2.43, Ge20 2.46, As85 3.00", "H83": "H86 0.90, Ge8 1.92", "As85": "H87 1.52, H88 1.55, H86 1.87, Ge8 3.00", "H86": "H83 0.90, As85 1.87"}, "loewdin_charges_e": {"Ge8": 0.1, "H83": -0.03, "As85": 0.03, "H86": 0.07, "mean of all atoms": 0.03}, "gap_eV": {"r²SCAN+rVV10": 1.5, "HSE06-D3(BJ)": 1.88}, "dipole_e_Å": -0.09}, {"state": "the path's end", "is": "a minimum", "energy_eV": -0.52, "lengths_Å": {"As85–Ge8": 2.46, "H86–H83": 0.74, "As85–H86": 4.01, "Ge8–H83": 5.5}, "stiff_vibrations_per_cm": [2035, 2039, 2153, 2169, 4400], "bonded_neighbours_Å": {"Ge8": "Ge5 2.43, Ge4 2.44, Ge20 2.45, As85 2.46", "H83": "H86 0.74", "As85": "H87 1.52, H88 1.52, Ge8 2.46", "H86": "H83 0.74"}, "loewdin_charges_e": {"Ge8": 0.08, "H83": 0.03, "As85": 0.03, "H86": 0.04, "mean of all atoms": 0.03}, "gap_eV": {"r²SCAN+rVV10": 2.1, "HSE06-D3(BJ)": 2.46}, "dipole_e_Å": 0.01}, {"state": "the surface after the step", "is": "a minimum", "lengths_Å": {"As85–Ge8": 2.46}, "stiff_vibrations_per_cm": [2035, 2038, 2151, 2167], "bonded_neighbours_Å": {"Ge8": "Ge5 2.43, Ge4 2.44, Ge20 2.45, As85 2.46", "As85": "H87 1.52, H88 1.52, Ge8 2.46"}, "loewdin_charges_e": {"Ge8": 0.08, "As85": 0.03, "mean of all atoms": 0.03}, "gap_eV": {"r²SCAN+rVV10": 2.1, "HSE06-D3(BJ)": 2.46}, "band_edges_from_the_vacuum_eV": {"r²SCAN+rVV10": {"highest_filled": -4.96, "lowest_empty": -2.85}, "HSE06-D3(BJ)": {"highest_filled": -5.12, "lowest_empty": -2.67}}, "dipole_e_Å": 0.01}, {"state": "the leaving gas", "is": "a molecule of H₂", "lengths_Å": {"H86–H83": 0.74}, "stiff_vibrations_per_cm": [4430], "bonded_neighbours_Å": {"H83": "H86 0.74", "H86": "H83 0.74"}, "loewdin_charges_e": {"H83": 0.04, "H86": 0.04, "mean of all atoms": 0.04}, "homo_lumo_gap_eV": {"r²SCAN+rVV10": 10.91, "HSE06-D3(BJ)": 11.48}}]}, "structures": {"about": "Positions in Å of the reacting groups and the atoms that hold them, with the vacuum along +z. The slab is periodic in its plane, so two bonded atoms may be printed a cell apart. The minima and saddles are r²SCAN+rVV10's.", "the path's start": "Ge4 2.00 4.26 15.20; Ge5 6.00 4.26 15.19; Ge8 4.00 5.64 15.19; Ge20 4.00 7.07 13.22; H83 4.00 6.54 16.44; As85 6.44 4.58 19.22; H86 5.97 5.64 18.24; H87 7.75 4.43 18.48; H88 7.02 5.63 20.15", "the saddle": "Ge4 1.99 4.26 15.21; Ge5 6.01 4.25 15.19; Ge8 4.00 5.62 15.23; Ge20 4.00 7.06 13.23; H83 3.71 7.24 16.23; As85 4.22 6.07 18.19; H86 3.64 7.47 17.10; H87 5.53 6.64 17.70; H88 4.84 5.74 19.58", "the path's end": "Ge4 2.00 4.25 15.18; Ge5 6.00 4.23 15.18; Ge8 4.01 5.62 15.22; Ge20 4.00 7.08 13.25; H83 4.30 9.91 18.64; As85 3.97 6.85 17.35; H86 4.71 10.45 18.94; H87 5.48 6.75 17.51; H88 3.76 5.53 18.09"}, "run_times": ["relaxations with the learned potential PET-MAD and D3(BJ) (84 atoms): 24 s on 8 vCPUs (AMD EPYC).", "search for the step's paths with the learned potential PET-MAD and D3(BJ) (88 atoms): 1,221 s on 16 vCPUs (Intel Xeon).", "r²SCAN+rVV10 relaxation in our DFT code, with the learned potential PET-MAD choosing the steps, 4 runs (84 to 88 atoms): 66 to 267 s each on 16 vCPUs (AMD EPYC, Intel Xeon).", "r²SCAN+rVV10 single point in our DFT code, with a search for lower electronic states, 7 runs (84 to 88 atoms): 138 to 380 s each on 16 vCPUs (AMD EPYC, Intel Xeon, Intel Xeon 6975P-C).", "r²SCAN+rVV10 relaxation of a molecule in our DFT code, with the learned potential PET-MAD choosing the steps, 2 runs (2 to 4 atoms): 14 to 28 s each on 8 vCPUs (AMD EPYC, Intel Xeon).", "r²SCAN+rVV10 single point of a molecule in our DFT code, with a search for lower electronic states, 2 runs (2 to 4 atoms): 15 to 20 s each on 8 vCPUs (AMD EPYC, Intel Xeon).", "r²SCAN+rVV10 search for saddles and their ends in our DFT code, with the learned potential PET-MAD choosing the steps (88 atoms): 1,868 s on 16 vCPUs (AMD EPYC).", "rev-vdW-DF2 single point of a molecule in our DFT code, with a search for lower electronic states, 2 runs (2 to 4 atoms): 11 to 29 s each on 8 vCPUs (AMD EPYC, Intel Xeon).", "RPBE single point of a molecule in our DFT code, with a search for lower electronic states, 2 runs (2 to 4 atoms): 7 s each on 8 vCPUs (AMD EPYC, Intel Xeon).", "HSE06-D3(BJ) single point of a molecule in our DFT code, with a search for lower electronic states, 2 runs (2 to 4 atoms): 12 to 13 s each on 8 vCPUs (AMD EPYC, Intel Xeon).", "ωB97M-V single point of a molecule in our DFT code, with a search for lower electronic states, 2 runs (2 to 4 atoms): 36 to 60 s each on 8 vCPUs (AMD EPYC, Intel Xeon).", "rev-vdW-DF2 single point in our DFT code, with a search for lower electronic states (84 atoms): 66 s on 16 vCPUs (AMD EPYC).", "RPBE single point in our DFT code, with a search for lower electronic states (84 atoms): 137 s on 16 vCPUs (Intel Xeon).", "HSE06-D3(BJ) single point in our DFT code, with a search for lower electronic states (84 atoms): 19 s on one H200.", "ωB97M-V single point in our DFT code, with a search for lower electronic states (84 atoms): 58 s on one H200.", "rev-vdW-DF2 single points on 4 structures in our DFT code, with a search for lower electronic states (88 atoms): 465 s on 16 vCPUs (Intel Xeon 6975P-C).", "RPBE single points on 4 structures in our DFT code, with a search for lower electronic states (88 atoms): 629 s on 16 vCPUs (AMD EPYC).", "HSE06-D3(BJ) single points on 4 structures in our DFT code, with a search for lower electronic states (88 atoms): 118 s on one H100.", "ωB97M-V single points on 4 structures in our DFT code, with a search for lower electronic states (88 atoms): 267 s on one H100.", "r²SCAN+rVV10 force constants by finite differences in our DFT code, 5 runs (84 to 88 atoms): 658 to 4,268 s each on 16 vCPUs (AMD EPYC, Intel Xeon).", "r²SCAN+rVV10 force constants by finite differences in our DFT code, 2 runs (2 to 4 atoms): 38 to 65 s each on 8 vCPUs (AMD EPYC, Intel Xeon).", "single points of a molecule or a capped cluster in HSE06-D3(BJ), ωB97M-V, r²SCAN+rVV10, in a triple-zeta basis, in our DFT code, 7 runs (2 to 18 atoms): 3 to 69 s each on 8 vCPUs (AMD EPYC, Intel Xeon).", "CCSD(T) of a molecule or a capped cluster in a triple-zeta basis, with MP2 in a quadruple-zeta one, in our DFT code, 5 runs (14 to 18 atoms): 47 to 189 s each on 16 vCPUs (AMD EPYC, Intel Xeon).", "CCSD(T) of a molecule or a capped cluster in a triple-zeta basis, with MP2 in a quadruple-zeta one, in our DFT code, 2 runs (2 to 4 atoms): 5 to 9 s each on 8 vCPUs (AMD EPYC, Intel Xeon)."]}